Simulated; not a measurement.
{"formula": "Tl2CuPaSe4", "space_group": "P2/m", "property": "effective masses", "method": {"name": "r²SCAN+rVV10 without spin–orbit coupling or phonons, as the bare bands' conductivity masses, averaged over each edge's carriers at 300 K", "program": "The DFT code and BoltzTraP2 26.3.1", "known_error": "We have no test on f bands, whose masses depend strongly on the functional."}, "notes": ["A carrier's mass is the harmonic mean over directions.", "The distance to the next band is the least at one k-point, among the states within 0.1 eV of the edge.", "In reality an actinide's 5f bands are much changed by spin–orbit coupling and by correlation, which are left out, so the figures for any edge that is made of them are only a rough guide.", "Coordinates of k are in the reciprocal axes of the conventional cell.", "The remaining notes are on the crystal's structure and ground state.", "Few compounds of Pa have been made, so a missing competing phase is likelier than usual.", "r²SCAN+rVV10 puts Cu's and Ag's filled d levels too high, so such a compound's gap is typically 0.6 to 1.1 eV too narrow, and can close.", "With spin–orbit coupling a gap in r²SCAN+rVV10 is usually too narrow, so it needn't be nearer the real one than the gap without."], "caution": "Some of these results are doubtful; see the notes after them.", "values": {"electron_mass_mₑ": 1.7, "electron_masses_by_direction_mₑ": {"at 8° from the normal to the ab plane": 0.92, "at 8° from a": 2.6, "along b": 3.6}, "electron_density_of_states_mass_mₑ": 2.5, "effective_density_of_conduction_states_at_300_K_per_cm3": 1e+20, "conduction_bottom_at": "zone-boundary point k = (0.5, 0.5, −0.5)", "distance_to_the_next_conduction_band_eV": 0.09, "hole_mass_mₑ": 0.33, "hole_masses_by_direction_mₑ": {"along [10−1]": 0.22, "along b": 0.44, "at 13° from [101]": 0.45}, "hole_density_of_states_mass_mₑ": 0.41, "effective_density_of_valence_states_at_300_K_per_cm3": 6.5e+18, "valence_top_at": "zone-boundary point k = (0.5, 0.5, −0.5)", "distance_to_the_next_valence_band_eV": 0.58}, "structure": {"cell": {"a": 6.371, "b": 4.196, "c": 8.175, "beta": 107.08}, "sites": [["Tl", "1a", 0, 0, 0], ["Tl", "1e", 0.5, 0.5, 0], ["Cu", "1f", 0, 0.5, 0.5], ["Pa", "1g", 0.5, 0, 0.5], ["Se", "2m", 0.242, 0, 0.7061], ["Se", "2n", 0.2457, 0.5, 0.3057]], "relaxed_in": "r²SCAN+rVV10", "starting_structure": "a calculated one from the Alexandria database"}, "ground_state": {"method": "r²SCAN+rVV10", "program": "dft", "energy_above_hull_meV_per_atom": 72, "magnetic_order": "none"}, "notes_on_the_results": {"notes": ["Spin–orbit coupling may invert these bands, which would make these masses false.", "The gap of these bands, 0.16 eV, is well under HSE06's with spin–orbit coupling, 0.69, so a light band's mass is probably too light.", "The remaining notes are on the crystal's structure and ground state.", "Spin–orbit coupling takes the ground state's density of states at the Fermi level from 0.00 to 0.07 per eV per atom."]}, "run_times": {"this_property": ["r²SCAN+rVV10 single point with band energies, 5 runs (8 atoms, 120 k-points): from 11 s (bands at 75 k-points) to 29 s (bands at 320 k-points) on 16 vCPUs (Intel Xeon), summing to 97 s.", "r²SCAN+rVV10 single point with band energies, 2 runs (8 atoms, 120 k-points): 14 s (bands at 1 k-point) and 16 s (bands at 19 k-points) on 4 vCPUs (Intel Xeon).", "BoltzTraP2, band interpolation and Boltzmann transport (8 atoms, 4 bands, 616 irreducible k-points): 33 s on 4 vCPUs (AMD EPYC).", "Together these used 30 vCPU-minutes."]}}